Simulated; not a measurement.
{"formula": "C2H9Ag2N2S3Sb", "space_group": "Pc", "property": "second-order optical susceptibility", "method": {"name": "r²SCAN perturbation theory to third order, for the electrons at low frequency with the ions held, on the structure from r²SCAN+rVV10", "program": "The DFT code, with our own scripts for the figures over directions", "known_error": "In our tests on 17 crystals with gaps over 1.5 eV in r²SCAN, a main entry was typically 15% from the one measured with infrared light and at worst 3 times it, in NaNO₂, and small entries were far rougher."}, "notes": ["The response has local fields but no excitons, and keeps r²SCAN's own gap, which is about 2.5 eV on its k-mesh, though a mesh can miss the band edges.", "d is half of χ⁽²⁾, in Voigt's notation with x along a, y along b and z normal to both. Symmetry, and Kleinman's at low frequency, gives the entries that aren't listed, and all change sign in the inverted crystal.", "A powder's d is Kurtz and Perry's root mean square over orientations, which ignores phase matching. The largest d is a size, without its sign.", "Miller's ratio is the powder's d over the cube of the mean linear susceptibility.", "The groups that contain hydrogen are held in one orientation here. In a real crystal such groups often turn or are disordered, which can average their share of the effect away.", "The values leave out spin–orbit coupling.", "The remaining notes are on the crystal's structure and ground state.", "r²SCAN+rVV10 puts Cu's and Ag's filled d levels too high, so such a compound's gap is typically 0.6 to 1.1 eV too narrow, and can close."], "values": {"powder_d_pm_per_V": 4.77, "largest_d_with_pump_and_harmonic_polarised_alike_pm_per_V": 10.4, "light_polarised_for_that_d": "at θ = 40° from z and φ = 180° from x", "d_pm_per_V": {"d13": -5.53, "d31": 4.89, "d11": 3.14, "d32": -0.83, "d33": 0.8, "d12": 0.33}, "refractive_indices_for_light_polarised": {"along b": 1.976, "at θ = 50° from z and φ = 180° from x": 2.249, "at θ = 40° from z and φ = 0° from x": 2.325}, "miller_ratio_pm_per_V": 0.088}, "structure": {"cell": {"a": 6.103, "b": 11.89, "c": 7.395, "beta": 119.11}, "sites": [["Ag", "2a", 0, 0.1046, 0], ["Ag", "2a", 0.4094, 0.115, 0.91], ["Sb", "2a", 0.5943, 0.1062, 0.4942], ["C", "2a", 0.1471, 0.4829, 0.7966], ["C", "2a", 0.9059, 0.4496, 0.1853], ["N", "2a", 0.1093, 0.3721, 0.7015], ["N", "2a", 0.9395, 0.339, 0.2863], ["H", "2a", 0.0692, 0.2913, 0.2686], ["H", "2a", 0.2054, 0.478, 0.9621], ["H", "2a", 0.275, 0.3296, 0.7595], ["H", "2a", 0.2967, 0.4729, 0.2844], ["H", "2a", 0.7518, 0.4935, 0.191], ["H", "2a", 0.7739, 0.2944, 0.2274], ["H", "2a", 0.8529, 0.4362, 0.023], ["H", "2a", 0.9948, 0.3248, 0.7364], ["H", "2a", 1.0049, 0.3509, 0.4496], ["S", "2a", 0.0155, 0.1004, 0.5368], ["S", "2a", 0.3906, 0.2323, 0.1961], ["S", "2a", 0.6533, 0.2365, 0.7694]], "relaxed_in": "r²SCAN+rVV10", "starting_structure": "a measured one from the Crystallography Open Database"}, "ground_state": {"method": "r²SCAN+rVV10", "program": "dft", "energy_above_hull_meV_per_atom": 50, "magnetic_order": "none"}, "run_times": {"this_property": ["r²SCAN DFPT Raman tensors and χ⁽²⁾ with their ground state (38 atoms, 24 k-points, 60-point k-mesh for the density and further k-points of its own for the field's response): 20 min on 16 vCPUs (Intel Xeon)."]}}